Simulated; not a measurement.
{"formula": "CuNiP2O7", "space_group": "C2", "property": "magnetic ground state among collinear orders", "method": {"name": "r²SCAN+U (U = 3 eV on Cu and 2.4 eV on Ni)", "program": "dft", "known_error": "On oxides and halides with a U in our tests, it told rightly whether a magnet has a net moment or is an antiferromagnet in 158 of 184, missed measured ordered moments by 0.3 μB on average, and gave an order to 10 of 11 that really have none. Its competing phases and elements may have used one too. Put on one zero, their energies agreed within 0.13 meV per atom in nine of ten, but about one magnetic run in fifty ended in another state."}, "notes": ["The moments are spins alone, and a site's is that within a sphere whose radius is about 0.4 of its atom's shortest bond.", "In our tests on ten oxides and oxychlorides of divalent Cu, the gap in r²SCAN with a U missed measured ones by 0.4 eV on average, and was from 1.0 too narrow to 0.4 too wide.", "Where Cu is beyond divalent, the gap and the moments can be false: r²SCAN with a U gave both to LaCuO₃, whose films are paramagnetic metals (Wang et al., arXiv:2504.07369, 2025)."], "caution": "Some of these results are doubtful; see the notes after them.", "values": {"magnetic_order": "antiferromagnetic", "kind_of_order_is_decided_in_this_method": true, "net_moment_μB_per_formula_unit": 0.0, "site_moments_μB": {"Cu": [0.76, -0.76], "Ni": [1.72, -1.72]}, "list_of_orders": [{"order": "the ground state's order (spins opposed in all of the Cu–Ni pairs at 3.07 Å, all at 3.45 Å and all of the Cu–Cu pairs at 4.51 Å)", "energy_meV_per_magnetic_atom": -9.3}, {"order": "spins opposed in all of the Cu–Ni pairs at 3.07 Å, none at 3.45 Å and none of the Cu–Cu pairs at 4.51 Å", "energy_meV_per_magnetic_atom": -5.8}, {"order": "Cu opposed to Ni (spins opposed in all of the Cu–Ni pairs at 3.07 Å, all at 3.45 Å and none of the Cu–Cu pairs at 4.51 Å)", "energy_meV_per_magnetic_atom": -5.8}, {"order": "parallel spins", "energy_meV_per_magnetic_atom": 0}]}, "structure": {"cell": {"a": 6.576, "b": 8.204, "c": 4.506, "beta": 105.92}, "sites": [["Cu", "2a", 0, 0, 0], ["Ni", "2a", 0, 0.3745, 0], ["P", "4c", 0.2091, 0.6987, 0.4075], ["O", "2b", 0, 0.7406, 0.5], ["O", "4c", 0.1207, 0.1874, 0.2823], ["O", "4c", 0.1956, 0.5411, 0.2362], ["O", "4c", 0.2318, 0.8477, 0.212]], "relaxed_in": "r²SCAN+U (U = 3 eV on Cu and 2.4 eV on Ni)", "starting_structure": "a calculated one from the Open Quantum Materials Database"}, "ground_state": {"method": "r²SCAN+U", "program": "dft", "energy_above_hull_meV_per_atom": 18}, "notes_on_the_results": {"notes": ["By their coarse meshes of k-points, the list's energies can be several meV off.", "The crystal lies 18 meV per atom above another structure of this formula, one built by analogy with a form of CuZnP₂O₇, in space group P-1.", "Spins are opposed in all of the Cu–Ni pairs at 3.07 Å and in all at 3.45 Å.", "This is the lowest state found from 13 collinear starts. The list's distances and energies, per Cu or Ni atom, are from rougher runs with fewer k-points, on the structure relaxed from parallel spins. With the full k-points, and relaxed only where that promised a gain, this state lies 9.3 meV per Cu or Ni atom below parallel spins. Relaxing this order promised next to no gain, so its structure is the one to which the parallel start relaxed. The list leaves out further states, from −5.6 up.", "The electrons with a U may settle in several states, and this is the lowest that a search found in this cell."]}}